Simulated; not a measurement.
{"formula": "ZnP2O6", "space_group": "Cc", "property": "band gap", "method": {"name": "HSE06, without phonons or spin–orbit coupling, but for the values that name the coupling", "program": "dft"}, "notes": ["The remaining notes are on the crystal's structure and ground state.", "A real form can lie above another if it is made at high pressure or temperature. DFT can also misrank two forms, as r²SCAN puts rutile above anatase, and hcp Co above bcc."], "caution": "The crystal's structure or ground state is in some doubt; see the notes after the results.", "structure": {"cell": {"a": 7.658, "b": 7.628, "c": 16.346, "beta": 92.07}, "sites": [["Zn", "4a", 0, 0.0993, 0], ["Zn", "4a", 0.0896, 0.1937, 0.2155], ["P", "4a", 0.176, 0.2105, 0.7435], ["P", "4a", 0.1893, 0.4806, 0.3554], ["P", "4a", 0.4108, 0.0176, 0.9727], ["P", "4a", 0.4153, 0.2705, 0.108], ["O", "4a", 0.0016, 0.4328, 0.3895], ["O", "4a", 0.0361, 0.3027, 0.6817], ["O", "4a", 0.1177, 0.0316, 0.7657], ["O", "4a", 0.1542, 0.3242, 0.8235], ["O", "4a", 0.2195, 0.3607, 0.2857], ["O", "4a", 0.2204, 0.0371, 0.9563], ["O", "4a", 0.2331, 0.2084, 0.1201], ["O", "4a", 0.3212, 0.4926, 0.4238], ["O", "4a", 0.3515, 0.2314, 0.7088], ["O", "4a", 0.4501, 0.4618, 0.0974], ["O", "4a", 0.478, 0.1515, 0.506], ["O", "4a", 0.4881, 0.1711, 0.0307]], "relaxed_in": "r²SCAN", "starting_structure": "a measured one from the Crystallography Open Database"}, "values": {"band_gap_eV": 6.95, "gap_type": "direct", "valence_top_at": "Γ", "conduction_bottom_at": "Γ", "least_direct_gap_eV": 6.95, "band_gap_with_spin_orbit_eV": 6.95}, "ground_state": {"method": "r²SCAN", "program": "dft", "energy_above_hull_meV_per_atom": 15, "band_gap_eV": 5.65, "magnetic_order": "none"}, "notes_on_the_results": {"notes": ["Spin–orbit coupling doesn't change the gap in r²SCAN on this structure, and so is taken not to change HSE06's.", "The remaining notes are on the crystal's structure and ground state.", "The crystal lies 15 meV per atom above another structure of this formula, a measured one (COD 1007095) in space group C2/c."], "on_the_method": {"known_error": "In our tests on 19 crystals other than halides to which it gave over 6 eV, HSE06 missed the measured gap, mostly an edge of absorption, by 0.65 eV on average, and was usually too narrow."}}, "run_times": {"this_property": ["HSE06 single point with band energies (36 atoms, 15 k-points, bands at 5 k-points): 61 s on 16 vCPUs (AMD EPYC).", "r²SCAN+SOC single point with band energies (36 atoms, 18 k-points, with a search for the band edges over many further k-points): 2.4 min on 16 vCPUs (AMD EPYC).", "Together these used 55 vCPU-minutes.", "Of these, the runs added for a study of the band edges with spin–orbit coupling (methods run: r²SCAN+SOC) used 39 vCPU-minutes.", "A calculation may also rest on runs that weren't added for it."]}}